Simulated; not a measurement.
{"formula": "MgZn3Ga", "space_group": "P2_1/m", "property": "orbital make-up of the electronic states", "method": {"name": "r²SCAN, with Löwdin's projections of the states", "program": "our DFT code", "known_error": "In our tests on 61 crystals, our DFT code and VASP agreed within 0.05 eV on a centre and 1 point on a share nine times in ten, but another choice of orbitals often changes a share by 10 to 60% of itself, and typically moves a centre by 0.1 eV, or by 0.3 for an early metal's d and 0.7 for a metal's p."}, "notes": ["Our DFT code projects the states on free atoms' orbitals, made orthogonal by Löwdin's method, and our own script averages over energy, so counts and shares are approximate.", "A shell's centre is the mean energy of the middle 80% of its filled states, over all its element's atoms, and its marks are the means around their 10% and 90% points. Its count includes its share of the bonds, so a formally empty shell has one too.", "In our tests against measurement (in arXiv:1505.05245 and arXiv:2007.11150), r²SCAN put the d states of Zn and Cd 1.6 to 3.2 eV too high.", "Energies are from the Fermi level, and states are counted down to −17 eV. A shell may have gaps between its marks, so its centre is a mean and needn't be a level. Weight in a distant band can pull a mark far out, and the centre too.", "Densities of states are of both spins, and are converged to about 5%, except beside narrow peaks and in dips. Those at the Fermi level are averaged over about 0.1 eV, so beside a steep edge they take in its tail."], "caution": "Some of these results are doubtful; see the notes after them.", "values": {"filled_shells": {"Zn 3d": {"electrons_per_atom": 10.0, "centre_eV": -7.91, "lower_mark_eV": -8.5, "upper_mark_eV": -7.4}, "Ga 4s": {"electrons_per_atom": 1.6, "centre_eV": -6.47, "lower_mark_eV": -9.6, "upper_mark_eV": -2.0}, "Ga 4p": {"electrons_per_atom": 3.3, "centre_eV": -3.31, "lower_mark_eV": -7.6, "upper_mark_eV": -0.7}}, "states_at_the_fermi_level_per_eV_per_atom": 0.22, "mean_states_per_eV_per_atom_in_ranges_from_the_fermi_level": {"−1.5 to 0 eV": 0.29, "−0.3 to 0 eV": 0.23, "0 to 0.3 eV": 0.25, "0 to 1.5 eV": 0.28}, "shares_at_the_fermi_level_percent": {"Ga 4p": 34, "Ga 4s": 6, "Zn 3d": 2, "the rest": 58}, "states_at_the_fermi_level_per_eV_per_atom_of_its_element": {"Zn 3d": 0.007, "Ga 4s": 0.065, "Ga 4p": 0.37}}, "structure": {"cell": {"a": 5.067, "b": 5.026, "c": 6.605, "beta": 85.38}, "sites": [["Mg", "2e", 0.143, 0.25, 0.3556], ["Zn", "2e", 0.6236, 0.25, 0.5383], ["Zn", "4f", 0.3243, 0.0017, 0.8082], ["Ga", "2e", 0.8559, 0.25, 0.8738]], "relaxed_in": "r²SCAN", "starting_structure": "a calculated one from the Alexandria database"}, "ground_state": {"method": "r²SCAN", "program": "our DFT code", "energy_above_hull_meV_per_atom": 70, "magnetic_order": "none"}, "notes_on_the_results": {"notes": ["Within 1.5 eV of the Fermi level the density of states, per eV and atom and averaged over about 0.1 eV, is highest (0.33) at the lower end of that range. Within 1.5 eV of the Fermi level it is lowest (0.22) at −0.10 eV.", "The rest of the states lies in shells that aren't named, such as most elements' outer s, or in no orbital, as between the atoms. At the Fermi level it is so large that the named shells are a poor description. Most metals' empty p shells aren't projected on, so their neighbours' counts and shares take in part of that weight.", "The remaining notes are on the crystal's structure and ground state.", "Started from a learned potential's guess instead, DFT relaxes the crystal into another form, with space group P2_1/m and 16.55 Å³ per atom, which is 18 meV per atom lower, and which the energy above the hull doesn't count."]}, "run_times": {"this_property": ["Our DFT code, r²SCAN single point with density of states (10 atoms, 294 k-points, 1,690-point k-mesh for the density of states): 30 s on 16 vCPUs (AMD EPYC)."]}}